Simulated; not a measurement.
{"property": "adsorption energy", "adsorbate": "MeSO3H", "adsorbate_name": "methanesulfonic acid", "adsorbate_formula": "CH4O3S", "surface": "bare θ-TaN(0001), ending in Ta", "definition": "The energy of the slab with one adsorbate, less those of the relaxed clean slab and the free adsorbate, so that a negative one means binding. It has no zero-point, thermal or spin–orbit term.", "method": "Plane-wave PAW DFT, with a dipole correction and Gaussian smearing of 0.2 eV, extrapolated to none. r²SCAN+rVV10 relaxed the slabs at a cutoff of 570 eV with a shifted 2×2 mesh, and their energies are single points with a shifted 3×3 mesh. rev-vdW-DF2 and vdW-DF2 each relaxed the lowest structure and its references again, with no search of its own (so a looser form may be lower in it) and with the slab scaled to its own lattice, at 510 eV (570 for vdW-DF2). The free adsorbate is in a box, at Γ with 0.01 eV of smearing, relaxed from a conformer that the learned potential OrbMol chose. The DFT code's cutoffs are the middle of a smooth edge, and its single points have its search for lower electronic states. The slab's runs have no spin.", "slab": "The slab was cut from the bulk crystal, with 7 atomic layers, and Ta outermost on both sides. The lowest 3 are held at the bulk's places. Its cell has 48 Ta and 36 N, and one adsorbate on one side, which is 1.12 per nm².", "search": "The learned potential PET-MAD with D3 and another learned potential proposed poses from 240 starts and 48 further moves. DFT took a few steps in 14 trials, and went on to relax 7. The search was for the whole molecule, and didn't look for its reactions, whose products may lie much lower. Whichever whole structure was lowest was relaxed further, with a tolerance of 0.005 eV/Å, and 1 that then reacted was dropped, with any similar ones. Starts were put in contact, so a barrier may lie between the gas and a structure here.", "known_errors": "Against 5 measured energies of small molecules on RuO₂, IrO₂ and TiN, r²SCAN+rVV10 failed our check. It missed them by 0.47 eV on average (41% of their mean), mostly binding too strongly. The other methods' errors in the energies were 31% in rev-vdW-DF2, 17% in vdW-DF2 and 36% in RPBE. None of those adsorbates had S. Against the RPA on its own structures, on Cu, Ru, Mo and TiN, r²SCAN+rVV10 bound molecules more strongly by 0.42 eV on average (44%, in 38 cases), and atoms and radicals by 0.45 eV (12%, in 17). rev-vdW-DF2 did so by 21% and 13%. In 70 random cases, two searches that were at least as thorough as this one differed by over 0.05 eV in five (by up to 1.2 eV, or about 50%), and in a sixth only one of them found a minimum with the molecule whole. So a lower structure is missed in a few per cent or more. In 25 cases, 1.3 to 2 times the area moved the energy by 0.02 eV on average (1%), and 0.19 at most. On ten metallic faces two more held layers moved CO's and O's energies by 0.06 eV on average (2%), and by 0.13 at most.", "notes": ["θ-TaN has the structure of WC, and isn't the usual hexagonal phase, ε. Barrier films are mostly cubic or amorphous.", "The energies here count from a higher, metastable form."], "adsorption_energy_eV": {"r²SCAN+rVV10": -1.23, "rev-vdW-DF2": null, "vdW-DF2": null}, "why_null": {"rev-vdW-DF2": "It didn't keep this form in that functional. It is split into CH4OS (bonded to the surface's Ta) and 2 × O (bonded to the surface's Ta). Within the adsorbate 2 S–O bonds opened.", "vdW-DF2": "It didn't keep this form in that functional. It is split into CH4OS (bonded to the surface's Ta) and 2 × O (bonded to the surface's Ta). Within the adsorbate 2 S–O bonds opened."}, "lower_product_from_another_start": {"about": "So in r²SCAN+rVV10 the whole adsorbate is at best metastable. The barrier to this wasn't calculated and may be high, and other products may lie lower.", "binding": "It is split into CH3 (bonded to the surface's Ta), S (bonded to the surface's Ta), 2 × O (bonded to the surface's Ta) and OH (bonded to the surface's Ta). Within the adsorbate 1 S–C and 3 S–O bonds opened.", "energy_from_the_same_zero_eV": {"r²SCAN+rVV10": -16.46, "rev-vdW-DF2": -15.51, "vdW-DF2": -14.94}}, "log10_of_the_desorption_rate_per_s": {"about": "Only an estimate, which takes the binding energy for the barrier. Its prefactor of 1e16 per second is assumed, and could be off by two or three powers of ten. Each 0.1 eV of error in the energy is about another, and r²SCAN+rVV10 mostly binds too strongly, so the true rate is probably higher. A reaction may come first.", "150 °C": {"r²SCAN+rVV10": 1}, "300 °C": {"r²SCAN+rVV10": 5}}, "in_r²SCAN+rVV10": {"geometry": {"about": "A bond here is a distance within 0.4 Å of the sum of two covalent radii, or 0.3 Å with H.", "binding": "2 of its O are each bonded to 1 Ta of the surface; its S is bonded to 1 Ta of the surface; 1 of its H is bonded to 1 Ta of the surface.", "bonds_to_the_surface": {"adsorbate O (which had bonds to 1 S) to surface Ta (which had 3 N among its neighbours)": {"ang": [2.09, 2.1], "bond_index_ICOBI": [0.53, 0.52]}, "adsorbate S (which had bonds to 1 C and 3 O) to surface Ta (which had 3 N among its neighbours)": {"ang": [2.95], "bond_index_ICOBI": [0.24]}, "adsorbate H (which had bonds to 1 C) to surface Ta (which had 3 N among its neighbours)": {"ang": [2.23], "bond_index_ICOBI": [0.06]}}, "height_of_its_lowest_O_over_the_outermost_Ta_ang": 2.17, "its_most_changed_bonds_free_and_adsorbed_ang": {"S–O": [[1.424, 1.54], [1.432, 1.541], [1.607, 1.71]], "S–C": [[1.766, 1.813]], "C–H": [[1.088, 1.111], [1.087, 1.089], [1.087, 1.088]]}, "largest_move_in_the_slab_but_for_H_ang": {"Ta": 0.11}, "shortest_distance_to_its_periodic_images_ang": 6.68}, "parts_of_the_energy_eV": {"straining_the_slab": 0.25, "straining_the_adsorbate": 2.64, "joining_the_two_in_those_shapes": -4.12}, "rVV10's_term_within_the_whole_eV": -0.47, "bader_charges_e": {"net_on_the_adsorbate's_atoms": -0.99, "at_its_closest_bonds_before_and_after": {"adsorbate O (which had bonds to 1 S)": [-1.38, -1.3], "adsorbate S (which had bonds to 1 C and 3 O)": [3.29, 2.09], "adsorbate H (which had bonds to 1 C)": [0.07, -0.01], "surface Ta (which had 3 N among its neighbours)": [0.79, 1.12]}}, "dipole_of_the_free_adsorbate_debye": 3.8, "work_function_clean_and_covered_eV": [5.23, 4.52], "d_band_centre_of_the_clean_site_from_the_fermi_level_eV": {"Ta": 1.42}, "other_relaxed_structures": [{"binding": "2 of its O are each bonded to 1 Ta of the surface; 1 of its H is bonded to 1 Ta of the surface; its S is bonded to 1 Ta of the surface.", "closest_bonds": ["adsorbate O (which had bonds to 1 S) to surface Ta (which had 3 N among its neighbours), 2.11 Å", "adsorbate O (which had bonds to 1 S) to surface Ta (which had 3 N among its neighbours), 2.11 Å"], "energy_from_the_same_zero_eV": -1.12}, {"binding": "2 of its O are each bonded to 1 Ta of the surface; 1 of its H is bonded to 1 Ta of the surface; its C is bonded to 1 Ta of the surface.", "closest_bonds": ["adsorbate O (which had bonds to 1 S) to surface Ta (which had 3 N among its neighbours), 2.22 Å", "adsorbate O (which had bonds to 1 H and 1 S) to surface Ta (which had 3 N among its neighbours), 2.29 Å"], "energy_from_the_same_zero_eV": -1.04}], "structure": {"about": "In Å, from the slab's nearest atom, with z along the outward normal.", "cell_ang": [[10.15, 0.0, 0.0], [-5.075, 8.79, 0.0], [0.0, 0.0, 30.0]], "adsorbate": ["C 2.49 1.51 2.84", "S 0.77 1.53 2.27", "O 0.00 2.85 2.09", "O 0.03 0.18 2.08", "O 0.42 1.53 3.94", "H 2.62 2.44 3.38", "H 3.25 1.43 2.03", "H 2.57 0.64 3.49", "H -0.54 1.63 4.04"], "nearest_atoms_of_the_slab": ["Ta 0.00 0.00 0.00", "Ta 0.00 3.04 0.00", "Ta 2.56 1.52 -0.08", "Ta 5.08 0.05 -0.12", "Ta 5.08 2.98 -0.12", "Ta -2.59 1.52 -0.11", "Ta 2.56 -1.44 -0.12", "Ta -2.56 4.47 -0.10", "Ta 2.55 4.47 -0.13", "Ta -2.56 -1.43 -0.11", "N 0.84 1.52 -1.51", "Ta 0.00 -2.90 -0.12", "Ta 0.00 5.93 -0.12", "N 3.39 0.05 -1.57"]}}, "orbital_levels_from_the_vacuum_eV": {"about": "An empty level within 1.2 eV of the vacuum is left out.", "r²SCAN+rVV10": {"free_adsorbate": {"highest_filled": -7.95}}}, "runs_below": "They are those on the slab with its adsorbate, and any that ran out of memory. The references' had like inputs, and are left out with their warnings. The first steps were stopped after six on purpose, which the DFT code can call a failure.", "run_times": ["relaxations with a learned potential, and not DFT (93 atoms): 45 s on one shared H100.", "search for poses with the learned potential PET-MAD-S 1.6.0 and D3 (93 atoms): 842 s on 16 vCPUs (AMD EPYC).", "r²SCAN+rVV10 first steps from several poses in the DFT code, 4 runs (93 atoms): 522 to 2,849 s each on 8 vCPUs (AMD EPYC, Intel Xeon).", "r²SCAN+rVV10 relaxation, 9 runs (93 atoms): 121 to 1,846 s each on 8 vCPUs (AMD EPYC, Intel Xeon).", "run in the DFT code that needed more memory, 3 runs: 762 to 1,211 s each on 8 vCPUs (AMD EPYC).", "r²SCAN+rVV10 single point, 2 runs (93 atoms): 552 to 1,229 s each on 16 vCPUs (AMD EPYC, Intel Xeon).", "r²SCAN+rVV10 single point, 4 runs (93 atoms): 824 to 896 s each on 8 vCPUs (AMD EPYC).", "rev-vdW-DF2 relaxation, 2 runs (93 atoms): 141 to 1,861 s each on 8 vCPUs (AMD EPYC, Intel Xeon).", "rev-vdW-DF2 single point, 2 runs (93 atoms): 151 to 215 s each on 8 vCPUs (AMD EPYC, Intel Xeon).", "vdW-DF2 relaxation, 2 runs (93 atoms): 315 to 2,247 s each on 8 vCPUs (AMD EPYC, Intel Xeon).", "vdW-DF2 single point, 2 runs (93 atoms): 269 to 303 s each on 8 vCPUs (AMD EPYC, Intel Xeon)."]}